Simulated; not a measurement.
{"formula": "Y8NTe4Se3", "space_group": "R-3m", "property": "optical response and colour of a metal", "method": {"name": "r²SCAN+rVV10", "program": "dft", "known_error": "In our tests on 21 metals, its reflectance near 633 nm missed the measured one by 4 percentage points in the median, but by 19 to 28 in copper, TiN and AuAl₂, and in an earlier test by 38 in VN."}, "notes": ["The spectrum is that of independent particles, without local fields or spin–orbit coupling. The free electrons' damping isn't calculated, but taken as 0.1 eV. The transitions between bands are smeared by 0.1 eV, and their lifetimes, which would smooth peaks and dips, are left out.", "A reflectance is a flat surface's at normal incidence, and the colour is that of its mirror reflection in daylight. They and ε are means over polarisations. The film is free-standing and has that mean ε, and the sunlight is AM1.5G. The sphere is far smaller than the wavelength, and a value for a range is a mean over photon energy.", "The lowest plasmon is taken as the first energy at which ε₁ rises through zero with an ε₂ under 2, or under 5 if that zero is sharp. The strongest peak of energy loss can lie far higher. Over 8 eV ε₁ often grazes zero, so the plasmon can be many eV wide, and another zero could have counted. Its energy hasn't been tested against measurement."], "values": {"unscreened_plasma_energy_of_free_electrons_eV": 2.25, "least_unscreened_plasma_energy_over_polarisations_eV": 1.34, "polarisation_of_plasmon_and_onset": "across c", "lowest_plasmon_eV": 16.09, "interband_onset_eV": null, "reflectance_percent": {"450 nm": 23, "550 nm": 33, "633 nm": 40, "650 nm": 43}, "permittivity_at_633_nm": {"ε1": 0.54, "ε2": 8.4}, "interband_ε2": {"0.5 eV": 50, "0.75 eV": 27, "1 eV": 18, "1.25 eV": 20, "1.5 eV": 14, "2 eV": 8.2, "3 eV": 4.9, "5 eV": 8.2}, "colour_CIELAB": {"L*": 64, "a*": 5, "b*": 15, "C*": 15}, "sunlight_absorbed_by_an_opaque_piece_percent": 55, "daylight_through_a_10_nm_film_percent": 52, "width_of_hyperbolic_range_eV": 0.0, "absorption_of_a_small_sphere_in_water_um2_per_um3": {"400 to 700 nm": 23, "700 to 1350 nm": 8.6}, "mean_interband_ε2_from_800_to_2500_nm": 24}, "structure": {"cell": {"a": 8.184, "c": 20.764}, "sites": [["Y", "6c", 0, 0, 0.2607], ["Y", "18h", 0.148, 0.852, 0.0663], ["N", "3a", 0, 0, 0], ["Te", "3b", 0, 0, 0.5], ["Te", "9d", 0.5, 0, 0.5], ["Se", "9e", 0.5, 0, 0]], "relaxed_in": "r²SCAN+rVV10", "starting_structure": "a calculated one from the Alexandria database"}, "ground_state": {"method": "r²SCAN+rVV10", "program": "dft", "energy_above_hull_meV_per_atom": 85, "magnetic_order": "none"}, "notes_on_the_results": {"notes": ["The free electrons' plasma energy is 2.25 eV (2.6 across c and 1.3 along c). The plasmon is given for light polarised across c, where the crystal conducts best. That polarisation's ε₁ first rises through zero at 0.31 eV, but with an ε₂ of 59 that is too damped to count as a plasmon. The lowest zero that is sharp, or has little loss, is the plasmon at 16.09 eV.", "Up to 8 eV, the mean ε₂ of the transitions between bands has local peaks of 51 at 0.5 eV and 8.6 at 5.6 eV. For light polarised across c, the ε₂ of the transitions between bands is already over 1 at 0.3 eV, the lowest energy that is looked at, so no onset is given. A clear window, in which it stays under 1 just above the plasmon, is looked for only where the plasmon lies under 5 eV.", "At 633 nm, by axis, ε is −1.4 + 5.9i across c and 4.3 + 13i along c. Depending on the polarisation, it reflects 39% across c and 43% along c, a contrast of 3 points by the unrounded values.", "Between 0.5 and 5 eV, a small sphere of it in water absorbs with its most prominent peak at 2.28 eV, where its cross-section for each volume is 27 μm² per μm³ and ε is 0.32 + 4.8i for the polarisation that absorbs most. By 5 eV that cross-section has risen further, to 37. The sphere's plasmon needs ε₁ near −3.5 and a small ε₂.", "From 0.51 eV to 2.20 eV, ε₁ is negative for one polarisation and positive for another, and that is the widest of several such stretches. But to count as hyperbolic it has to be larger in size than ε₂ in both, and no such range is 0.05 eV wide. Within that stretch it comes nearest at 1.38 eV, where ε is −7.6 + 16i across c and 9.3 + 20i along c."]}, "run_times": {"this_property": ["r²SCAN+rVV10 single point with independent-particle optics (16 atoms, 196 k-points, 254 bands, k·p interpolation between the k-points): 35 s on 16 vCPUs (AMD EPYC)."]}}